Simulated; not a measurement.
{"title": "Infrared bands before and after a step. First ligand exchange, on β-Si₃N₄(0001) with 6.0 NH₂ and 6.0 NH per nm²: MoCl₅ binds at N–H and loses Cl as HCl", "sort": "first ligand exchange", "process": "Steps of this sort occur in a precursor's half-cycle of atomic layer deposition. These molecules and this surface are one of many combinations that were calculated for comparison, and need not be a working process.", "notation": "A star marks what is bound to the surface.", "surface": "β-Si₃N₄(0001) with 6.0 NH₂ and 6.0 NH per nm²", "molecules": ["MoCl₅, molybdenum pentachloride", "HCl, hydrogen chloride"], "series": [{"series": "on several surfaces: MoCl₅ binds at X–H and loses Cl as HCl", "what_changes": "the surface", "here": "β-Si₃N₄(0001) with 6.0 NH₂ and 6.0 NH per nm²"}, {"series": "on β-Si₃N₄(0001) with 6.0 NH₂ and 6.0 NH per nm²: MCl₅ binds at N–H and loses Cl as HCl", "what_changes": "the central atom M", "here": "Mo"}, {"series": "on β-Si₃N₄(0001) with 6.0 NH₂ and 6.0 NH per nm²: a precursor of Mo binds at N–H and loses Cl as HCl", "what_changes": "the rest of the precursor", "here": "MoCl₅"}], "method": {"structures": "The slab was cut from the bulk crystal, with five atomic planes. Its lowest layers are held at the bulk's places, and their cut bonds are capped with H. Its top was annealed with the learned potential PET-MAD-S 1.6, and r²SCAN+rVV10 then chose among several forms. The cell has r²SCAN+rVV10's own lattice constants. The crystal's own narrow channels run straight through the slab, to its held back. A learned potential (or in a few steps a rule) proposed the step's product, and r²SCAN+rVV10 in our DFT code relaxed it and the surface before the step. Lower forms may exist. The periodic cell is 13.16 by 13.16 Å at 120°, with about 10 Å of vacuum along z. For this record each method relaxed all but the 60 held atoms again, in that same cell, by our quasi-Newton optimiser on VASP's forces, to 0.015 eV/Å unless a doubt says otherwise.", "dft": "Plane-wave PAW DFT in VASP 6.6.1, with a cutoff of 520 eV, the Γ point alone, Gaussian smearing of 0.01 eV, a dipole correction, and no spin unless a note says so. A value is r²SCAN+rVV10's unless it names another method.", "vibrations": "Each method's force constants are from central differences of its forces, at ±0.03 Å, or ±0.015 Å for an H on C, N, O, F or another H. Only the atoms whose positions are listed move: the added and the reacting groups, some other groups whose bond to H the step stretches, shortens or turns, and some of the atoms that hold them. The others are held in place, and atoms that a translation of the slab relates share their constants.", "bands": "A band gathers nearby modes with one assignment, and gives their summed intensity and their mean wavenumber, weighted by the intensities of r²SCAN+rVV10's modes. Another method's modes, and those with every moving H replaced by D, are matched by overlap, and left out where that is poor. Modes under 300 cm⁻¹ aren't given, nor the slab's own, nor most that are dark because like groups move out of phase. A band's coupling is the kinetic energy that the held neighbours would have as free masses, as a share of its own. It's stated from 4%, where the band is less sure, and the band is left out from 8%, or from 30% for a ligand's own motion. Some that are given still lie among the slab's own phonons, and would mix with them.", "assignments": "Our code makes the assignments, by each bond's share of the potential energy and the bends' kinetic energies. Shares are rough for bends, and for bonds in a ring or a bridge, so a name with a share under half is unsure too. “On” lists a group's bonded neighbours, and a dash says nothing of a bond's order. Symmetric and antisymmetric compare a bridge's bonds to like atoms, and otherwise the like bonds of the atom that is named first. A skeletal bend changes the directions of the named atom's bonds to heavy atoms. Its share is scaled down above 1100 cm⁻¹, where such motion is mostly recoil. A group is called hydrogen-bonded if its H points towards a C, N, O or F within 2.2 Å, and weakly so within 2.6 Å. Those limits are 2.3 and 2.9 Å for a heavier chalcogen or halogen, and 1.8 and 2.05 Å for a hydride. A force constant is the Cartesian one between the bond's two atoms, along the bond, and not a valence one.", "intensities": "An intensity is the usual double-harmonic one, per mole of cells, for only the named directions of the field. The normal one is from the slope of the whole cell's dipole, so it includes the slab's screening, and is that for a field in the vacuum. That slope is found from the forces in fields of ±0.1 V/Å in PBEsol, and otherwise from the displacements. The in-plane one sums both directions, from PBEsol's Born charges by perturbation theory, with no dipole correction. These are rough on so few k-points, and what their sum misses zero by is taken off the slab's own heavy atoms. No in-plane one is given for a structure with spin, a gap under 0.5 eV or Born charges that failed our checks, where a band that looks weak may be strong for a field along the surface.", "anharmonicity": "“With anharmonicity” is an estimate for stretches of H, which takes each bond as a Morse oscillator whose exponent is from DFT's forces at ±0.06 Å, with one exponent for all of a carbon's H. It's rough for hydrogen-bonded groups."}, "known_errors": ["Against 27 measured bands of groups on oxides and nitrides, mostly as powders or films, r²SCAN+rVV10's wavenumbers (with anharmonicity for stretches of H, and otherwise harmonic) are a median 1.5% off, or 27 cm⁻¹, with 11 too high. 25 are within 6%, and the worst is 9% off. Of 24 differences of 20 cm⁻¹ or more between like bands, 19 have the right sign, and their median error is 60%. 2 more measured bands couldn't be matched with a calculated one. 1 hadn't finished, and couldn't turn the verdict. That missed our marks, which were a median of 2.5%, nine in ten within 6%, four signs in five, and differences to 50%.", "Intensities weren't checked on surfaces. In 21 measured bands of 8 small gases, r²SCAN+rVV10's are a median 18% off, and lie between 0.7 and 1.6 times the measured ones, which are themselves unsure by 10 to 20%.", "On 10 structures, letting one more shell of atoms move moved the bands above 1200 cm⁻¹ by a median of under 0.1% (at most 0.9%), and moved or split the lower ones by a median 0.7% (at most 7.4%). The former's intensities of over 10 km/mol changed by a median of under 1% (at most 87%).", "On 10 structures, a cutoff of 800 eV with finer grids (or on a metal a finer k-mesh and semicore shells) moved the bands above 1200 cm⁻¹ by a median 0.4% (at most 0.9%), and moved or split the lower ones by a median 0.2% (at most 2.1%). The former's intensities of over 10 km/mol changed by a median 3% (at most 25%).", "Wavenumbers are unscaled, and are for this one structure at rest, with its periodic images moving in phase. Overtones, Fermi resonances, line widths, temperature, other conformers and sites, and coupling to groups that are held are all left out."], "before_the_step": {"moving_atoms": "Si₇N₉H₁₆", "modes_given": "43 of 96", "strongest_left_out_for_their_coupling": ["wag of NH₂ on Si", "torsion of NH₂ on Si", "symmetric Si–N stretch of NH on two Si", "skeletal bend at Si on four N", "skeletal bend at NH on two Si"], "agreement": "rev-vdW-DF2's wavenumbers lie a mean 2.5% below r²SCAN+rVV10's, and it agrees on the order of 8 of 8 pairs of bands 20 to 200 cm⁻¹ apart. PBEsol's wavenumbers lie a mean 3.1% below r²SCAN+rVV10's, and it agrees on the order of 5 of 5 pairs of bands 20 to 200 cm⁻¹ apart."}, "after_the_step": {"moving_atoms": "MoSi₇N₉H₁₅Cl₄", "modes_given": "43 of 108", "strongest_left_out_for_their_coupling": ["symmetric Si–N stretch of NH₂ on two Si", "antisymmetric Mo–Cl stretch of Cl on Mo", "symmetric Si–N stretch of NH on two Si", "wag of NH₂ on Si", "skeletal bend at Mo on four Cl and N", "torsion of NH₂ on Si"], "agreement": "rev-vdW-DF2's wavenumbers lie a mean 2.8% below r²SCAN+rVV10's, and it agrees on the order of 41 of 41 pairs of bands 20 to 200 cm⁻¹ apart. PBEsol's wavenumbers lie a mean 3.0% below r²SCAN+rVV10's, and it agrees on the order of 39 of 41 pairs of bands 20 to 200 cm⁻¹ apart."}, "difference_spectrum": {"about": "r²SCAN+rVV10's harmonic spectrum of the moving groups alone, after the step less before, for a field along the normal, with Gaussian lines 20 cm⁻¹ wide at half height. These are its largest peaks above 1020 cm⁻¹ that come from the bands given, each as the km/mol of one line of the same height. A band that only shifts makes a loss beside a gain, though one of the two can be too low or too weak to be listed. Gases aren't included. Nor are any groups that were held, whose intensities can change by as much or more, as an adsorbate screens or turns them.", "peaks": [{"per_cm": 3507, "mostly": "symmetric N–H stretch of weakly hydrogen-bonded NH₂ on Si"}, {"per_cm": 3472, "mostly": "N–H stretch of weakly hydrogen-bonded NH on two Si"}, {"per_cm": 3448, "mostly": "symmetric N–H stretch of weakly hydrogen-bonded NH₂ on Si"}, {"per_cm": 3395, "mostly": "N–H stretch of weakly hydrogen-bonded NH on two Si"}, {"per_cm": 3192, "mostly": "N–H stretch of hydrogen-bonded NH₂ on two Si"}, {"per_cm": 1588, "mostly": "scissor of NH₂ on two Si"}, {"per_cm": 1558, "mostly": "scissor of NH₂ on Si"}, {"per_cm": 1538, "mostly": "scissor of NH₂ on Si"}, {"per_cm": 1255, "mostly": "wag of NH₂ on two Si"}, {"per_cm": 1230, "mostly": "bend of NH on two Si"}, {"per_cm": 1139, "mostly": "twist of NH₂ on two Si"}, {"per_cm": 1091, "mostly": "Mo–N stretch of N on Mo and Si"}], "held_groups": "By PBEsol's forces in fields of ±0.1 V/Å, and with each bond as a local mode, the held bonds' stretches' summed normal intensity goes from 151 to 125 km/mol for 11 N–H."}, "notes": ["The runs after the step had spin. They started from the moments of our DFT code's search for the lowest electronic state, and r²SCAN+rVV10's held the total moment at 1 μB. No other state was tried in VASP.", "Each run's warm-up is at the atoms' fixed density, where VASP warns that the stress and forces aren't correct. Those forces aren't used."], "run_times": ["r²SCAN+rVV10 relaxation in VASP, after a rough warm-up in PBEsol, 2 runs (159 to 163 atoms): 837 to 2,139 s each on 32 vCPUs (AMD EPYC, Intel Xeon).", "r²SCAN+rVV10 force constants and dipole derivatives by finite differences in VASP, after a rough warm-up in PBEsol, 21 runs (159 to 163 atoms): 1,017 to 19,895 s each on 32 vCPUs (AMD EPYC, Intel Xeon).", "rev-vdW-DF2 relaxation in VASP, after a rough warm-up in PBEsol, 2 runs (159 to 163 atoms): 1,133 to 2,547 s each on 16 vCPUs (Intel Xeon).", "rev-vdW-DF2 force constants and dipole derivatives by finite differences in VASP, after a rough warm-up in PBEsol, 19 runs (159 to 163 atoms): 921 to 18,405 s each on 16 vCPUs (AMD EPYC, Intel Xeon).", "PBEsol relaxation in VASP, after a rough warm-up in PBEsol, 2 runs (159 to 163 atoms): 748 to 2,360 s each on 16 vCPUs (AMD EPYC).", "PBEsol force constants and dipole derivatives by finite differences in VASP, after a rough warm-up in PBEsol, 19 runs (159 to 163 atoms): 555 to 13,064 s each on 16 vCPUs (AMD EPYC, Intel Xeon).", "PBEsol Born charges by perturbation theory in VASP, after a rough warm-up in PBEsol (159 atoms): 4,001 s on 16 vCPUs (AMD EPYC).", "PBEsol forces in two fields along the normal in VASP, after a rough warm-up in PBEsol, 2 runs (159 to 163 atoms): 367 to 1,383 s each on 16 vCPUs (AMD EPYC)."]}